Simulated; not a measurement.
{"formula": "In2GaI8", "space_group": "C2/m", "property": "effective masses", "method": {"name": "r²SCAN+rVV10 without spin–orbit coupling or phonons, as the bare bands' conductivity masses, averaged over each edge's carriers at 300 K", "program": "The DFT code and BoltzTraP2 26.3.1", "known_error": "We have no test on magnets or on bands as narrow as its holes', whose masses depend strongly on the functional, and whose real carriers often hop as small polarons."}, "notes": ["A carrier's mass is the harmonic mean over directions.", "The distance to the next band is the least at one k-point, among the states within 0.1 eV of the edge.", "Spin–orbit coupling on its heavy atoms can change the masses markedly.", "The moments are held in their order, which a real crystal may have lost at 300 K. Another order, even of nearly the same energy, can halve or double a heavy mass.", "The remaining notes are on the crystal's structure and ground state.", "r²SCAN+rVV10 can choose the wrong magnetic order, or give one to a crystal that really has none."], "caution": "Some of these results are doubtful; see the notes after them.", "values": {"electron_mass_mₑ": 2.9, "electron_masses_by_direction_mₑ": {"at 3° from [101]": 1.6, "along b": 2.8, "at 28° from c": 11}, "electron_density_of_states_mass_mₑ": 2.6, "effective_density_of_conduction_states_at_300_K_per_cm3": 1.1e+20, "distance_to_the_next_conduction_band_of_its_spin_eV": 0.78, "hole_mass_mₑ": 5.6, "hole_masses_by_direction_mₑ": {"along b": 2.5, "at 4° from [101]": 9.9, "at 20° from c": 30}, "hole_density_of_states_mass_mₑ": 5.8, "effective_density_of_valence_states_at_300_K_per_cm3": 3.5e+20, "distance_to_the_next_valence_band_of_its_spin_eV": 0.87}, "structure": {"cell": {"a": 14.93, "b": 8.585, "c": 7.023, "beta": 91.06}, "sites": [["In", "4i", 0.1745, 0, 0.608], ["Ga", "2a", 0, 0, 0], ["I", "4i", 0.1767, 0, 0.2181], ["I", "4i", 0.3459, 0, 0.7317], ["I", "8j", 0.0773, 0.245, 0.7572]], "relaxed_in": "r²SCAN+rVV10", "starting_structure": "a calculated one from the Alexandria database"}, "ground_state": {"method": "r²SCAN+rVV10", "program": "dft", "energy_above_hull_meV_per_atom": 86, "magnetic_order": "antiferromagnetic"}, "notes_on_the_results": {"notes": ["The gap of these bands, 0.25 eV, is well under HSE06's, 0.63, so their edges may be other states than the real ones, or have other shapes.", "The magnetic cell is twice as large as the crystal's primitive cell. That folds the bands, so the next band can be the same one, brought from another wavevector.", "The remaining notes are on the crystal's structure and ground state.", "The crystal's relaxation moved far from the starting structure.", "The ground state's band edges weren't searched for again with spin–orbit coupling, so its gap with that may be too wide.", "In r²SCAN+rVV10, a gap as narrow as this crystal's is often half the real one, or less."]}, "run_times": {"this_property": ["r²SCAN+rVV10 single point with band energies, 5 runs (22 atoms, 96 k-points, spin-polarised): from 35 s (bands at 21 k-points) to 5.9 min (bands at 320 k-points) on 16 vCPUs, summing to 18 min.", "BoltzTraP2, band interpolation and Boltzmann transport (22 atoms, 4 bands, 389 irreducible k-points): 3 s on 4 vCPUs (AMD EPYC).", "Together these used 4.8 vCPU-hours."]}}